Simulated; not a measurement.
{"formula": "InGa3As4", "space_group": "P-43m", "property": "point defect", "of": {"defect": "interstitial H"}, "method": {"name": "r²SCAN+rVV10 supercell at one k-point, searched from several starting structures in PBEsol, corrected for its size, and set against HSE06's band edges", "program": "VASP 6.6.1, with our DFT code for the band edges and the permittivity, and pydefect 0.10.1 for the correction", "known_error": "Hydrogen's levels were 0.07 eV from measured ones on average in eight semiconductors; formation energies were 0.5 eV off for Schottky and Frenkel pairs, nearly all in halides, and a like calculation of neutral oxygen vacancies was 0.8 eV off."}, "notes": ["Charges from +1 to −1 were calculated, in a supercell of 48 atoms whose images lie 10.0 Å apart. There, at one mean-value k-point, away from Γ, VASP relaxed ten defect structures with PBEsol, and then, with r²SCAN+rVV10, the best at each charge that the defect held. A relaxation stops, often at its first step in the second functional, once it is predicted to gain under 4 meV more in the first or 8 meV in the second, and that gain is counted. One that runs out of steps may have up to 50 meV left. The size correction (after Kumagai and Oba) uses a static permittivity of 14.3.", "H₂ is taken as no richer than at 1000 K and 1 bar, and all else is at 0 K.", "Only its likeliest places were calculated, so a lower one may have been missed. Only the nearest neighbours are listed, so longer bonds may be left out."], "caution": "The crystal's structure or ground state is in some doubt; see the notes after the results.", "structure": {"cell": {"a": 5.757}, "sites": [["In", "1a", 0, 0, 0], ["Ga", "3c", 0, 0.5, 0.5], ["As", "4e", 0.2596, 0.2596, 0.2596]], "relaxed_in": "r²SCAN+rVV10", "starting_structure": "an ordered model of a disordered alloy, made by putting other elements into a structure from the Materials Project or the Crystallography Open Database and relaxing it with the learned potential PET-OMat"}, "values": {"host_band_gap_eV": 1.0, "stable_charges": [1, -1], "transition_levels": [{"charges": "+1/-1", "above_valence_band_eV": 0.78, "below_conduction_band_eV": 0.22}], "formation_energy_with_fermi_level_at_valence_band_top_eV": {"+1": 1.42, "-1": 2.98}, "formation_energy_with_fermi_level_in_mid_gap_eV": 1.92, "growth_for_these_energies": {"favours_the_defect": "most", "chemical_potentials_from_elements_at_0_K_eV": {"H": -0.71}, "in_equilibrium_with": ["H₂ gas at 1000 K and 1 bar"]}}, "ground_state": {"method": "r²SCAN+rVV10", "program": "our DFT code", "energy_above_hull_meV_per_atom": 20, "magnetic_order": "none"}, "notes_on_the_results": {"notes": ["Aligned by the mean electrostatic potential, HSE06's valence-band top lies 0.15 eV below r²SCAN+rVV10's, and its conduction-band bottom 0.24 eV above r²SCAN+rVV10's, whose gap is 0.61 eV with the supercell's settings. Unless it is said below, a deep level stays put while those edges move, so its depth changes by that edge's shift.", "The level (+1/−1) takes more than one electron at once (negative U), and there the charge 0 lies 0.21 eV higher by a hydrogen-like estimate.", "At a charge of +1, it has 1 As at 1.56 Å and 1 Ga at 1.88 Å. At a charge of −1, it has 1 Ga at 1.63 Å.", "The remaining notes are on the crystal's structure and ground state.", "At its size, the gap in r²SCAN+rVV10 is typically 20 to 40% too narrow, by our tests, and can be under half the real one."]}, "run_times": {"this_property": ["Our DFT code, r²SCAN single point, 2 runs (8 atoms): 5 s (54 k-points) and 7 s (256 k-points) on 4 vCPUs (AMD EPYC).", "Our DFT code, r²SCAN single point with band energies, 3 runs (8 atoms): from 5 s (128 k-points, bands at 2 k-points) to 11 s (128 k-points, bands at 48 k-points) on 4 vCPUs (AMD EPYC), summing to 21 s.", "Our DFT code, HSE06 single point with band energies (8 atoms, 5×5×5 k-mesh, bands at 1 k-point): 36 s on 16 vCPUs (AMD EPYC).", "Our DFT code, r²SCAN DFPT Γ-point phonons, permittivity and Born charges with their ground state (8 atoms, 256 k-points, 256-point k-mesh for the density and further k-points of its own for the field's response): 33 s on 16 vCPUs (AMD EPYC).", "pydefect, finite-size charge corrections, 10 runs: 2 to 3 s each on 4 vCPUs (AMD EPYC), summing to 21 s.", "Its runs, timed or not, include those on the perfect crystal, and any on an element, but not those behind its hull of competing phases."]}}